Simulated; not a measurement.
{"formula": "Ca2Mn2Zn15", "space_group": "R-3m", "property": "electric field gradients and quadrupole couplings", "method": {"name": "r²SCAN", "program": "dft", "known_error": "In our tests on 74 crystals, none a known magnet or with a U, 83 quadrupole couplings lay typically 10% from the measured ones, but small ones can be far off, and in four salts with nearly degenerate d orbitals Fe's Mössbauer splittings were mostly 1.6 to 3 times too large."}, "notes": ["The gradients are for atoms at rest. Vzz is the tensor's principal value of largest size. A coupling is the size of eQVzz/h, for the isotope's tabulated quadrupole moment Q (Stone, IAEA, INDC(NDS)-0833, 2021). A site's number counts its element's sites in the structure's order.", "The remaining notes are on the crystal's structure and ground state.", "r²SCAN can give a metal moments that are too large, or that the real one lacks, and can choose the wrong order."], "caution": "Some of these results are doubtful; see the notes after them.", "structure": {"cell": {"a": 8.977, "c": 12.989}, "sites": [["Ca", "6c", 0, 0, 0.3423], ["Mn", "6c", 0, 0, 0.0977], ["Zn", "9d", 0.5, 0, 0.5], ["Zn", "18f", 0.2911, 0, 0], ["Zn", "18h", 0.1654, 0.8346, 0.4853]], "relaxed_in": "r²SCAN", "starting_structure": "a calculated one from the Alexandria database"}, "values": {"sites": {"Ca": {"Vzz_1e21_V_per_m2": 0.12, "asymmetry": 0.18, "isotope": "43Ca", "quadrupole_coupling_size_MHz": 0.12, "highest_NQR_line_MHz": 0.026}, "Mn": {"Vzz_1e21_V_per_m2": 2.01, "asymmetry": 0.18, "Vzz_axis": "along c (towards a neighbouring Mn)", "isotope": "55Mn", "quadrupole_coupling_size_MHz": 16.0, "highest_NQR_line_MHz": 4.77}, "Zn1": {"Vzz_1e21_V_per_m2": -2.24, "asymmetry": 0.61, "isotope": "67Zn", "quadrupole_coupling_size_MHz": 6.62, "highest_NQR_line_MHz": 1.87}, "Zn2": {"Vzz_1e21_V_per_m2": -1.43, "asymmetry": 0.58, "isotope": "67Zn", "quadrupole_coupling_size_MHz": 4.23, "highest_NQR_line_MHz": 1.2}, "Zn3": {"Vzz_1e21_V_per_m2": 1.74, "asymmetry": 0.68, "isotope": "67Zn", "quadrupole_coupling_size_MHz": 5.13, "highest_NQR_line_MHz": 1.43}}}, "ground_state": {"method": "r²SCAN", "program": "dft", "energy_above_hull_meV_per_atom": 19, "magnetic_order": "antiferromagnetic"}, "notes_on_the_results": {"notes": ["At Mn, a coarser mesh of k-points changes the gradient by 7%.", "By Löwdin's projections, Mn's d orbitals hold 5.66 electrons, and dxy + dx²−y² − (dxz + dyz)/2 − dz² is +0.09, with z along the axis of Vzz. These counts move charge from anions to cations, so they compare only between sites with like neighbours, and to about 0.03 electron. A positive imbalance makes Vzz more positive, but uneven p orbitals, which aren't counted, often outweigh it.", "At Ca, Zn1, Zn2 and Zn3, a coarser mesh of k-points may change the gradient by up to a quarter, or by 0.04 × 10²¹ V/m² where it is small.", "The gradients are those of the magnetic state, whose order, uneven filling of the orbitals or slight distortion can give a site a gradient or an asymmetry that the structure's symmetry forbids. Where it makes a site's atoms differ, the largest is given. Vzz runs from −2.24 to +1.66 at Zn1, from −1.43 to −1.32 at Zn2 and from +1.51 to +1.74 at Zn3. An NQR line leaves out the hyperfine field of that order, which would split it.", "The remaining notes are on the crystal's structure and ground state.", "In its magnetic order, a distortion shifts atoms by up to 0.01 Å, which is averaged out in the structure that is given."]}, "run_times": {"this_property": ["r²SCAN single point with electric field gradients, 2 runs (38 atoms, spin-polarised): 84 s (96 k-points) and 2.4 min (192 k-points) on 16 vCPUs (Intel Xeon).", "r²SCAN single point (38 atoms, 144 k-points, spin-polarised): 3.6 min on 16 vCPUs (Intel Xeon).", "Together these used 2.0 vCPU-hours."]}}